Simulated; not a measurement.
{"step": "SiI2OCH(CH2N(CH3)2)(CH3)* → dmap* + SiI2*", "abbreviations": {"dmap": "1-dimethylamino-2-propoxide, C5H12NO"}, "face": "NiSi(010)", "about": "Part of a network of reactions for the thermal atomic layer deposition of NiSi on itself. The slab was cut from the crystal at rev-vdW-DF2's lattice (a = 5.156, b = 3.364, c = 5.600 Å), and is 6.7 Å thick, with its lowest 40% of atoms held and Ni and Si outermost. In rev-vdW-DF2 its surface energy is 16% above that of the lowest face that was tried, (111), at chemical potentials midway between those of the film's equilibria with its two neighbouring solids. In rev-vdW-DF2's tests of this slab with Cl, CO and an adatom, a finer k-mesh than the energies' moved an energy of adsorption by up to 0.01 eV (0.9%), a wider cell (where the site was the same) by 0.05 eV (3.9%), and more held layers by 0.03 eV (2.3%), where the percentages are of those energies' mean size. Large adsorbates in the wide cell also shift the top atoms sideways, by up to 0.5 Å, which those tests don't cover. ", "method": "Plane-wave PAW DFT in our DFT code. rev-vdW-DF2 made the structures and vibrations, from starts that learned potentials proposed, and r²SCAN+rVV10, optB88-vdW and RPBE are single points on those structures. optB88-vdW is close kin to rev-vdW-DF2, so their agreement shows little, and RPBE has no dispersion, so it binds large fragments too weakly. A star marks what is adsorbed. Each fragment is alone in its cell on a clean face, where a film that grows is crowded and rough. Energies are electronic, with no zero-point energy unless they say so. The slab is Ni60Si60, with its lowest 48 atoms held, in a cell of 1.73 nm² by 25 Å, with a dipole correction. Its k-mesh is 2×2 shifted for structures and 3×3 shifted for energies, which are extrapolated from a Gaussian smearing of 0.2 eV. Each energy had a search for lower electronic states. rev-vdW-DF2's also tested for a magnet, and the other methods have spin only where it found one. Wavenumbers are with the slab held still, so by the reduced mass the stretch of a bond to one of its atoms is too low, by up to about half where that atom is much the lighter. Reactants and products are each at their lowest found, and apart, from runs that aren't among those timed here. Atoms count as bonded within 1.22 times the sum of their covalent radii plus 0.1 Å, and hollows of different stacking aren't told apart.", "search": "The learned potential PET-MAD began 18 scans and 40 guesses with the bonds half made, and refined the lowest, which it also tried at 24 other places. Another learned potential climbed from 32 copies of the lowest tops. DFT tried 4 of the lowest paths, and a lower one may exist. Moves between sites and conformers are taken to be faster than the step. One calculator jumped between all these structures, which is the likely cause of any warning on its trajectory's energy.", "known_errors": ["Against 15 barriers of small molecules on Ru, Rh, Ir and NiAl, derived from measurements (three are those of functionals that match molecular beams, one of them RPBE), the mean absolute error was 0.41 eV (46% of the mean size) in rev-vdW-DF2, 0.50 (55%) in r²SCAN+rVV10, 0.35 (39%) in optB88-vdW and 0.16 (18%) in RPBE. On average rev-vdW-DF2 put the 7 from the gas 0.56 eV (77%) too low, the 5 splittings on the surface 0.29 eV (31%) too low and the 3 recombinations 0.28 eV (22%) too high. In rev-vdW-DF2, 29 differences between them of over 0.2 eV (0.87 on average) were 58% off, and 86% had the right sign. So rev-vdW-DF2 missed our pass mark (0.2 eV and 25%, with differences under 50% off and 85% right in sign). RPBE met it. Trends between faces are barely tested. No measured case had a halogen, a precursor or a large ligand, or was on Mo or a silicide.", "A random 162 steps were searched again on PET-MAD alone, about three times as hard and from another seed. In rev-vdW-DF2 its top was over 0.1 eV lower (about 14% of a typical barrier) in 24, and that much higher in 11. Only 10 of the lower ones were converged saddles that lead to the products, and those were at most 0.5 eV lower.", "As a test of the program alone, VASP made r²SCAN+rVV10 single points on the same structures for 1099 steps of smaller fragments without spin. Its barriers differed from our DFT code's by a mean 0.004 eV (0.6% of their mean size), and by at most 0.03."], "outcome": "The top is a saddle that was converged on DFT's forces, with a negative curvature along its mode. DFT relaxations from its two sides gave the structures before and after it. Those could stop at 0.05 eV/Å, so either may be a shelf and no true minimum.", "top_above_the_reactants_eV": {"rev-vdW-DF2": 0.41, "r²SCAN+rVV10": 0.56, "optB88-vdW": 0.39, "RPBE": 0.41, "range": "0.17 eV, 38% of their mean size (0.17 eV without RPBE)"}, "reaction_energy_eV": {"rev-vdW-DF2": -0.57, "r²SCAN+rVV10": -0.75, "optB88-vdW": -0.59, "signs": "agree"}, "rates": {"about": "By transition-state theory, at kT/h over the highest in free energy of the top and the two sides, with no tunnelling, diffusion or count of equivalent paths. Where two fragments meet, a constant is per site, and is to be multiplied by both coverages. The adsorbate's atoms vibrate harmonically on a rigid slab, with imaginary modes and those under 50 cm⁻¹ raised to that, which understates the entropy of what is loosely bound.", "°C": [200, 300, 400], "forward": {"rev-vdW-DF2_zero_point_change_to_the_top_eV": 0.0, "rev-vdW-DF2_prefactor_over_the_top_at_300_°C_per_s": "4.8e+12", "log10_rate_constant_per_s": {"rev-vdW-DF2": [8.2, 9.0, 9.6], "r²SCAN+rVV10": [6.7, 7.8, 8.5], "optB88-vdW": [8.5, 9.2, 9.7], "RPBE": [8.3, 9.1, 9.6], "range": [1.8, 1.4, 1.2], "range_without_RPBE": [1.8, 1.4, 1.2]}}, "backward": {"rev-vdW-DF2_zero_point_change_to_the_top_eV": -0.01, "rev-vdW-DF2_prefactor_over_the_top_at_300_°C_per_s": "5.2e+12", "log10_rate_constant_per_s": {"rev-vdW-DF2": [2.4, 4.2, 5.5], "r²SCAN+rVV10": [-1.1, 1.3, 3.0], "optB88-vdW": [2.3, 4.2, 5.5], "RPBE": [7.0, 8.0, 8.7], "range": [8.1, 6.7, 5.7], "range_without_RPBE": [3.5, 2.9, 2.5]}}}, "in_rev-vdW-DF2": {"apart": {"SiI2OCH(CH2N(CH3)2)(CH3)*": "N to 1 Si; Si to 1 Si; I to 1 Ni (×2)", "dmap*": "O to 1 Si; N to 1 Si", "SiI2*": "I to 1 Ni (×2); Si to 2 Si"}, "along_the_path": {"before": {"eV_against_the_top_on_the_structures_mesh": -0.33, "parting_O19–Si20_Å": 1.84, "bonded": "N to 1 Si; O to 1 Si; Si to 1 Ni and 1 Si; I to 1 Ni"}, "top": {"eV_against_the_top_on_the_structures_mesh": 0.0, "parting_O19–Si20_Å": 2.92, "bonded": "N to 1 Si; O to 1 Si; Si to 1 Ni; I to 1 Ni"}, "after": {"eV_against_the_top_on_the_structures_mesh": -0.21, "parting_O19–Si20_Å": 3.59, "bonded": "N to 1 Si; O to 1 Si; Si to 1 Ni and 1 Si; I to 1 Ni"}}, "at_the_top": {"bonds_to_the_slab_Å": {"N10–Si(s)": [2.1], "O19–Si(s)": [1.69], "Si20–Ni(s)": [2.17], "I22–Ni(s)": [2.76]}, "own_bonds_Å": {"C1–C5": 1.52, "C5–C7": 1.54, "C7–N10": 1.49, "N10–C11": 1.49, "N10–C15": 1.49, "C5–O19": 1.43, "Si20–I21": 2.55, "Si20–I22": 2.6}, "bader_charge_e": -0.78, "bader_charges_e": {"C1": 0.03, "C5": 0.49, "C7": 0.27, "N10": -1.1, "C11": 0.27, "C15": 0.27, "O19": -1.34, "Si20": 0.82, "I21": -0.43, "I22": -0.34}, "work_function_eV": {"clean": 5.02, "with_it": 4.26}, "d_band_centre_of_the_bonded_atoms_when_clean_eV": -1.77, "largest_move_of_a_slab_atom_Å": 0.56, "wavenumbers_cm-1": "27i 21 25 32 50 63 79 82 99 103 150 160 189 228 246 268 271 273 289 310 357 360 410 435 474 507 631 810 867 898 944 974 986 1037 1070 1089 1114 1137 1164 1213 1259 1298 1318 1351 1363 1381 1404 1413 1419 1425 1430 1436 1439 1448 2748 2914 2920 2933 2945 2978 2997 3005 3018 3018 3024 3040", "structure_Å": "C1 0.00 0.00 3.49; H2 0.85 0.62 3.18; H3 0.39 -0.88 4.03; H4 -0.63 0.58 4.18; C5 -0.81 -0.42 2.28; H6 -0.14 -0.97 1.57; C7 -2.01 -1.32 2.63; H8 -2.92 -0.93 2.14; H9 -2.19 -1.33 3.72; N10 -1.86 -2.74 2.18; C11 -0.67 -3.37 2.83; H12 -0.78 -3.28 3.92; H13 0.25 -2.88 2.49; H14 -0.63 -4.43 2.54; C15 -3.07 -3.50 2.60; H16 -3.11 -3.52 3.70; H17 -3.97 -3.01 2.21; H18 -3.01 -4.52 2.21; O19 -1.26 0.76 1.62; Si20 -2.87 3.16 2.07; I21 -3.95 1.85 3.97; I22 -0.53 4.01 2.85; Si(s) -1.68 -2.96 0.09; Si(s) -1.86 0.79 0.04; Ni(s) -2.95 2.94 -0.09; Ni(s) -0.69 4.37 0.12"}}, "notes": ["Whatever has over nine atoms other than H is in a wider cell than the rest. Each energy is taken against its own cell's clean slab."], "doubts": ["Some of these results are doubtful; see the notes after them."], "notes_on_the_results": {"doubts": ["SiI2OCH(CH2N(CH3)2)(CH3)* moves distant atoms of the slab by up to 0.42 Å, so its energy may include a change of the face itself.", "The top moves distant atoms of the slab by up to 0.48 Å, so its energy may include a change of the face itself."]}, "run_times": ["a search for a fragment's poses with the learned potential PET-MAD (142 atoms): 2,507 s on 16 vCPUs (Intel Xeon).", "a search for a step's saddles with the learned potential PET-MAD (142 atoms): 2,474 s on 16 vCPUs (AMD EPYC).", "rev-vdW-DF2 search for a saddle and its ends in our DFT code, with the learned potential PET-MAD choosing the steps, 2 runs (142 atoms): 1,445 to 2,199 s each on 16 vCPUs (AMD EPYC).", "rev-vdW-DF2 relaxation of a slab in our DFT code (120 atoms): 128 s on 16 vCPUs (Intel Xeon).", "rev-vdW-DF2 single point on a slab in our DFT code, with a search for lower electronic states, 3 runs (120 to 142 atoms): 95 to 746 s each on 16 vCPUs (AMD EPYC, Intel Xeon).", "r²SCAN+rVV10 single point on a slab in our DFT code, with a search for lower electronic states, 2 runs (120 to 142 atoms): 421 to 472 s each on 16 vCPUs (AMD EPYC, Intel Xeon).", "optB88-vdW single point on a slab in our DFT code, with a search for lower electronic states, 2 runs (120 to 142 atoms): 105 to 124 s each on 16 vCPUs (AMD EPYC).", "RPBE single point on a slab in our DFT code, with a search for lower electronic states, 2 runs (120 to 142 atoms): 93 to 119 s each on 16 vCPUs (AMD EPYC, Intel Xeon).", "searches for saddles and their ends with a learned potential, and not DFT (142 atoms): 22 s on one shared H100.", "rev-vdW-DF2 force constants of an adsorbate by finite differences in our DFT code, 4 runs (142 atoms): 1,495 to 3,772 s each on 16 vCPUs (AMD EPYC, Intel Xeon)."]}